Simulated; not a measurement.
{"series": "Al(Me-amd)Cl* → Al(Me-amd)* + Cl* (Me-amd is N,N'-dimethylacetamidinate, C4H9N2), on the clean faces of conductors", "what_changes": "the face", "about": "These values are gathered from the members' own records, and the series may have further members that aren't given here. A pair of members is compared in the methods that have both. The methods disagree on it if two put it in opposite orders, each by more than any stated margin, and it's otherwise too close to tell if one is within that margin. Signs are counted likewise. A percentage is null where the mean size is within the margin. Agreement between methods doesn't show that they're right.", "quantities": [{"quantity": "the reaction's energy, in eV", "methods_and_checks": ["Plane-wave PAW DFT. rev-vdW-DF2 made the structures and vibrations, from starts that learned potentials proposed, and r²SCAN+rVV10, optB88-vdW and RPBE are single points on those structures. optB88-vdW is close kin to rev-vdW-DF2, so their agreement shows little, and RPBE has no dispersion, so it binds large fragments too weakly. A star marks what is adsorbed. Each fragment is alone in its cell on a clean face, where a film that grows is crowded and rough. Energies are electronic, with no zero-point energy unless they say so. Against 9 binding energies of H, O and small molecules on Ru, Rh and Ir, derived from measurements, the mean absolute error was 0.33 eV (29% of the mean size) in rev-vdW-DF2, 0.49 (43%) in r²SCAN+rVV10, 0.33 (29%) in optB88-vdW and 0.29 (25%) in RPBE. In rev-vdW-DF2, all of them were too strong. RPBE's error is mostly that of NH₃ and two alkanes, which it binds too weakly or not at all. In rev-vdW-DF2, 7 differences between them of over 0.2 eV (0.61 on average) were 25% off, and 100% had the right sign. So rev-vdW-DF2 missed our pass mark (0.2 eV and 25%, with differences under 50% off and 85% right in sign). Trends between faces are barely tested. No measured case had a halogen, a precursor or a large ligand, or was on Mo or a compound. In all 26 whole reactions that were checked against tabulated enthalpies (of metal halides, carbonyls and RuO₄), all four methods put the way from the gaseous precursor to the film too far uphill, by a mean 1.6 to 1.9 eV a molecule (47% to 57% of the mean size). Their spread doesn't show this error, and how it's shared among the steps is unknown."], "members": [{"member": "Al₃Sc(111)", "rev-vdW-DF2": 0.23, "r²SCAN+rVV10": 0.15, "optB88-vdW": 0.23, "RPBE": 0.32}, {"member": "CoAl(110)", "rev-vdW-DF2": -0.14, "r²SCAN+rVV10": -0.19, "optB88-vdW": -0.06, "RPBE": -0.14}, {"member": "IrAl(110)", "rev-vdW-DF2": 0.29, "r²SCAN+rVV10": 0.34, "optB88-vdW": 0.3, "RPBE": -0.29}, {"member": "NiAl(100)", "rev-vdW-DF2": 0.02, "r²SCAN+rVV10": 0.02, "optB88-vdW": 0.1, "RPBE": 0.24}, {"member": "NiAl(110)", "rev-vdW-DF2": 0.57, "r²SCAN+rVV10": 0.46, "optB88-vdW": 0.66, "RPBE": 0.3}, {"member": "Ni₂Al₃(10-11)", "rev-vdW-DF2": 0.2, "r²SCAN+rVV10": 0.23, "optB88-vdW": 0.26, "RPBE": 0.42}, {"member": "RhAl(110)", "rev-vdW-DF2": 0.07, "r²SCAN+rVV10": -0.03, "optB88-vdW": 0.19, "RPBE": -0.19}, {"member": "RuAl(100)", "rev-vdW-DF2": 0.21, "r²SCAN+rVV10": 0.4, "optB88-vdW": 0.21, "RPBE": 0.25}, {"member": "RuAl(110)", "rev-vdW-DF2": 0.12, "r²SCAN+rVV10": 0.11, "optB88-vdW": 0.2, "RPBE": -0.23}, {"member": "η₂-CuAl(001)", "rev-vdW-DF2": 0.75, "r²SCAN+rVV10": 0.95, "optB88-vdW": 0.73, "RPBE": 0.86}, {"member": "θ-CuAl₂(001)", "rev-vdW-DF2": 0.44, "r²SCAN+rVV10": 0.54, "optB88-vdW": 0.45, "RPBE": 0.52}, {"member": "θ-CuAl₂(101)", "rev-vdW-DF2": 0.11, "r²SCAN+rVV10": -0.02, "optB88-vdW": 0.21, "RPBE": 0.09}], "agreement": {"margin": 0.05, "all methods but RPBE": {"on_each_member's_sign": {"agree": 9, "disagree": 0, "too_close_to_tell": 3}, "on_each_pair's_order": {"agree": 48, "disagree": 2, "too_close_to_tell": 16}}, "all methods": {"on_each_member's_sign": {"agree": 7, "disagree": 3, "too_close_to_tell": 2}, "on_each_pair's_order": {"agree": 35, "disagree": 17, "too_close_to_tell": 14}}, "r²SCAN+rVV10 against rev-vdW-DF2": {"on_each_member's_sign": {"agree": 9, "disagree": 0, "too_close_to_tell": 3}, "on_each_pair's_order": {"agree": 55, "disagree": 2, "too_close_to_tell": 9}, "mean_difference": 0.0075, "mean_absolute_difference_as_percent_of_the_mean_size": 33.3, "mean_absolute_difference_in_changes_between_members_as_percent_of_their_mean_size": 46.5}, "optB88-vdW against rev-vdW-DF2": {"on_each_member's_sign": {"agree": 11, "disagree": 0, "too_close_to_tell": 1}, "on_each_pair's_order": {"agree": 51, "disagree": 0, "too_close_to_tell": 15}, "mean_difference": 0.0508, "mean_absolute_difference_as_percent_of_the_mean_size": 20.6, "mean_absolute_difference_in_changes_between_members_as_percent_of_their_mean_size": 19.7}, "RPBE against rev-vdW-DF2": {"on_each_member's_sign": {"agree": 8, "disagree": 3, "too_close_to_tell": 1}, "on_each_pair's_order": {"agree": 42, "disagree": 13, "too_close_to_tell": 11}, "mean_difference": -0.06, "mean_absolute_difference_as_percent_of_the_mean_size": 71.1, "mean_absolute_difference_in_changes_between_members_as_percent_of_their_mean_size": 100.6}}}, {"quantity": "the barrier, as the rise from the reactants to the highest of them, the top and the products, in eV", "methods_and_checks": ["Plane-wave PAW DFT. rev-vdW-DF2 made the structures and vibrations, from starts that learned potentials proposed, and r²SCAN+rVV10, optB88-vdW and RPBE are single points on those structures. optB88-vdW is close kin to rev-vdW-DF2, so their agreement shows little, and RPBE has no dispersion, so it binds large fragments too weakly. A star marks what is adsorbed. Each fragment is alone in its cell on a clean face, where a film that grows is crowded and rough. Energies are electronic, with no zero-point energy unless they say so. Against 15 barriers of small molecules on Ru, Rh, Ir and NiAl, derived from measurements (three are those of functionals that match molecular beams, one of them RPBE), the mean absolute error was 0.41 eV (46% of the mean size) in rev-vdW-DF2, 0.50 (55%) in r²SCAN+rVV10, 0.35 (39%) in optB88-vdW and 0.16 (18%) in RPBE. On average rev-vdW-DF2 put the 7 from the gas 0.56 eV (77%) too low, the 5 splittings on the surface 0.29 eV (31%) too low and the 3 recombinations 0.28 eV (22%) too high. In rev-vdW-DF2, 29 differences between them of over 0.2 eV (0.87 on average) were 58% off, and 86% had the right sign. So rev-vdW-DF2 missed our pass mark (0.2 eV and 25%, with differences under 50% off and 85% right in sign). RPBE met it. Trends between faces are barely tested. No measured case had a halogen, a precursor or a large ligand, or was on Mo or a silicide. In all 26 whole reactions that were checked against tabulated enthalpies (of metal halides, carbonyls and RuO₄), all four methods put the way from the gaseous precursor to the film too far uphill, by a mean 1.6 to 1.9 eV a molecule (47% to 57% of the mean size). Their spread doesn't show this error, and how it's shared among the steps is unknown."], "members": [{"member": "Al₃Sc(111)", "rev-vdW-DF2": 0.32, "r²SCAN+rVV10": 0.32, "optB88-vdW": 0.32, "RPBE": 0.32}, {"member": "CoAl(110)", "rev-vdW-DF2": 0.15, "r²SCAN+rVV10": 0.17, "optB88-vdW": 0.2, "RPBE": 0.15}, {"member": "IrAl(110)", "rev-vdW-DF2": 0.57, "r²SCAN+rVV10": 0.67, "optB88-vdW": 0.54, "RPBE": 0.1}, {"member": "NiAl(100)", "rev-vdW-DF2": 0.79, "r²SCAN+rVV10": 0.93, "optB88-vdW": 0.87, "RPBE": 1.03}, {"member": "NiAl(110)", "rev-vdW-DF2": 0.57, "r²SCAN+rVV10": 0.53, "optB88-vdW": 0.66, "RPBE": 0.3}, {"member": "Ni₂Al₃(10-11)", "rev-vdW-DF2": 0.77, "r²SCAN+rVV10": 0.93, "optB88-vdW": 0.81, "RPBE": 0.83}, {"member": "RhAl(110)", "rev-vdW-DF2": 0.34, "r²SCAN+rVV10": 0.3, "optB88-vdW": 0.42, "RPBE": 0.08}, {"member": "RuAl(100)", "rev-vdW-DF2": 0.44, "r²SCAN+rVV10": 0.4, "optB88-vdW": 0.59, "RPBE": 0.51}, {"member": "RuAl(110)", "rev-vdW-DF2": 0.16, "r²SCAN+rVV10": 0.17, "optB88-vdW": 0.2, "RPBE": 0.0}, {"member": "η₂-CuAl(001)", "r²SCAN+rVV10": 1.36, "optB88-vdW": 1.3, "RPBE": 1.05}, {"member": "θ-CuAl₂(001)", "rev-vdW-DF2": 0.75, "r²SCAN+rVV10": 0.79, "optB88-vdW": 0.81, "RPBE": 0.88}, {"member": "θ-CuAl₂(101)", "rev-vdW-DF2": 0.37, "r²SCAN+rVV10": 0.38, "optB88-vdW": 0.38, "RPBE": 0.09}]}]}